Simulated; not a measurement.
{"formula": "BaAu4Al4", "space_group": "I4/m", "property": "Mössbauer parameters", "of": {"nucleus": "197Au"}, "method": {"name": "r²SCAN", "program": "dft", "known_error": "Those of linear gold(I) were 11 to 38% too small, and those of square-planar gold(III) up to 1.9 mm/s off, most of all where the measured one is near zero."}, "notes": ["Spin–orbit coupling is left out, which can move the gradients at and beside Au. In our tests it moved some heavy elements' by next to nothing, and Bi's in Bi₂Se₃ by over half.", "The line was fitted to shifts from −1.47 to +2.45 mm/s, so one outside that range may be further off."], "structure": {"cell": {"a": 8.929, "c": 4.764}, "sites": [["Ba", "2a", 0, 0, 0], ["Au", "8h", 0.1951, 0.3304, 0], ["Al", "8h", 0.1139, 0.6064, 0]], "relaxed_in": "r²SCAN", "starting_structure": "a calculated one from the Alexandria database"}, "values": {"sites": {"Au": {"isomer_shift_mm_per_s": null, "quadrupole_splitting_mm_per_s": 3.61, "Vzz_1e21_V_per_m2": 33.7, "asymmetry": 0.24, "Vzz_axis": "at right angles to c"}}}, "ground_state": {"method": "r²SCAN", "program": "dft", "energy_above_hull_meV_per_atom": 0, "magnetic_order": "none"}, "notes_on_the_results": {"notes": ["The parameters are for atoms at rest. Velocities are for the γ ray of 77.3 keV. The splitting has the sign of eQVzz, for the ground level's tabulated quadrupole moment Q of +547 mb (Stone, IAEA, INDC(NDS)-0833, 2021).", "At Au the isomer shift comes out as +4.31 mm/s.", "By Löwdin's projections in the DFT code, Au's d orbitals hold 9.59 electrons, and dxy + dx²−y² − (dxz + dyz)/2 − dz² is −0.11, with z along the axis of Vzz. These counts move charge from anions to cations, so they compare only between sites with like neighbours, and to about 0.03 electron. A positive imbalance makes Vzz more positive, but uneven p orbitals, which aren't counted, often outweigh it.", "The isomer shift is against a source in Pt, from the density at the nucleus by a straight line that is fitted to the measured shifts of 12 sites. It misses those by nearly a fifth of their range, so the shift isn't given as a value."]}, "run_times": {"this_property": ["r²SCAN single point with electric field gradients (9 atoms, 2,187 k-points): 1.8 min on 4 vCPUs (Intel Xeon).", "r²SCAN single point with electric field gradients on a coarser k-mesh as a check (9 atoms, 1,029 k-points): 22 s on 4 vCPUs (Intel Xeon).", "r²SCAN single point (9 atoms, 648 k-points): 11 s on 16 vCPUs (AMD EPYC).", "Together these used 12 vCPU-minutes."]}}